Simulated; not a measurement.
{"formula": "ScNpO3", "space_group": "Pnma", "property": "orbital make-up of the electronic states", "method": {"name": "r²SCAN+U (U = 1 eV on Np), with Löwdin's projections of the states", "program": "dft", "known_error": "We haven't tested it with a U on an f shell, and without a U another choice of orbitals often changes a share by 10 to 60% of itself, and typically moves a centre by 0.1 eV, or by 0.3 for an early metal's d and 0.7 for a metal's p."}, "notes": ["The DFT code projects the states on free atoms' orbitals, made orthogonal by Löwdin's method, and our own script averages over energy, so counts and shares are approximate.", "A shell's centre is the mean energy of the middle 80% of its filled states, over all its element's atoms, and its marks are the means around their 10% and 90% points. Its count includes its share of the bonds, so a formally empty shell has one too.", "What a shell has below the lowest energy that is counted, as in the 2s bands of N, O and F, is left out, so its count can be short.", "Energies are from the valence-band top, and states are counted down to −12 eV. A shell may have gaps between its marks, so its centre is a mean and needn't be a level. Weight in a distant band can pull a mark far out, and the centre too.", "The U lowers the filled states of the shell that it acts on and raises the empty ones, so these figures depend on its size.", "In reality the 5f states of Np are much changed by spin–orbit coupling and by correlation, which are left out, so their figures are only a rough guide.", "The shares of the highest filled and the lowest empty state are means over any states that are degenerate with them. Those within 0.3 eV can differ, since a flatter band nearby can outweigh that state.", "The rest of the states lies in shells that aren't named, such as most elements' outer s, or in no orbital, as between the atoms. Most metals' empty p shells aren't projected on, so their neighbours' counts and shares take in part of that weight.", "The d shells of Sc and Np are wide enough to take in part of the neighbours' states, so their weight in the filled states can be too high.", "The remaining notes are on the crystal's structure and ground state.", "The ground state's moments on neptunium are the spins alone, without the orbital moments that spin–orbit coupling brings. The real moments on neptunium, and their order, may be quite different, or they may vanish.", "With spin–orbit coupling a gap in r²SCAN+U is usually too narrow, so it needn't be nearer the real one than the gap without.", "r²SCAN+U can choose the wrong magnetic order, or give one to a crystal that really has none."], "caution": "The crystal's structure or ground state is in some doubt; see the notes after the results.", "values": {"filled_shells": {"Sc 3d": {"electrons_per_atom": 1.2, "centre_eV": -4.72, "lower_mark_eV": -5.7, "upper_mark_eV": -3.1}, "Np 6d": {"electrons_per_atom": 1.2, "centre_eV": -4.76, "lower_mark_eV": -5.8, "upper_mark_eV": -3.2}, "Np 5f": {"electrons_per_atom": 4.2, "centre_eV": -0.26, "lower_mark_eV": -2.3, "upper_mark_eV": -0.1}, "O 2p": {"electrons_per_atom": 4.9, "centre_eV": -4.21, "lower_mark_eV": -5.5, "upper_mark_eV": -3.0}}, "shares_within_0.3_eV_of_the_valence_band_top_percent": {"Np 5f": 92, "O 2p": 5, "Sc 3d": 1, "Np 6d": 1, "the rest": 1}, "shares_within_0.3_eV_of_the_conduction_band_bottom_percent": {"Sc 3d": 48, "Np 5f": 35, "Np 6d": 12, "O 2p": 4, "the rest": 2}, "shares_of_the_highest_filled_state_percent": {"Np 5f": 90, "O 2p": 8, "Np 6d": 1, "the rest": 1}, "shares_of_the_lowest_empty_state_percent": {"Sc 3d": 64, "Np 5f": 20, "Np 6d": 12, "O 2p": 3, "the rest": 1}}, "structure": {"cell": {"a": 5.823, "b": 8.013, "c": 5.588}, "sites": [["Sc", "4a", 0, 0, 0], ["Np", "4c", 0.053, 0.25, 0.4891], ["O", "4c", 0.4642, 0.25, 0.6034], ["O", "8d", 0.1945, 0.5521, 0.6925]], "relaxed_in": "r²SCAN+U (U = 1 eV on Np)", "starting_structure": "a calculated one from the Open Quantum Materials Database"}, "ground_state": {"method": "r²SCAN+U", "program": "dft", "energy_above_hull_meV_per_atom": 0, "magnetic_order": "antiferromagnetic"}, "notes_on_the_results": {"notes": ["The remaining notes are on the crystal's structure and ground state.", "The electrons with a U may settle in several states, and this is the lowest that a search found in this cell."]}, "run_times": {"this_property": ["r²SCAN+U single point with density of states (20 atoms, 75 k-points, 700-point k-mesh for the density of states, spin-polarised): 3.9 min on 16 vCPUs (Intel Xeon)."]}}